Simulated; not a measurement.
{"formula": "Mg2SiO4", "space_group": "I-42d", "property": "dielectric response", "method": {"name": "r²SCAN perturbation theory, at 0 K", "program": "dft", "known_error": "In our tests against measurements, in r²SCAN, electronic permittivities of main-group and closed-shell compounds were typically 4% too high (65 crystals), and static ones under 20 were 4% off (85, mostly measured at room temperature)."}, "notes": ["The indices and the reflectance, at normal incidence, hold well below the gap and above the vibrations, and the polarisability is by Clausius and Mossotti's relation. A single permittivity is a mean over directions, and the single index and the reflectance follow from the mean electronic permittivity. The principal indices are listed lowest first, and the birefringence is their spread.", "Tensors have x along a and y in the plane of a and b, and a Born tensor is that of the atom at its site's listed position, with a row for each direction of the field.", "The listed frequencies are harmonic, at Γ and transverse, with each degenerate set given once. Stability away from Γ wasn't calculated.", "The static permittivity is for a cell that keeps its shape, so it leaves out any part from a piezoelectric strain.", "The remaining notes are on the crystal's structure and ground state.", "The gap in r²SCAN is typically 20 to 30% too narrow, by our tests."], "structure": {"cell": {"a": 6.933, "c": 6.442}, "sites": [["Mg", "8d", 0.3146, 0.25, 0.125], ["Si", "4a", 0, 0, 0], ["O", "16e", 0.016, 0.1992, 0.8652]], "relaxed_in": "r²SCAN", "starting_structure": "a calculated one from the Alexandria database"}, "values": {"static_permittivity": 9.23, "electronic_permittivity": 2.66, "ionic_permittivity": 6.56, "refractive_index": 1.63, "principal_refractive_indices": [1.625, 1.635, 1.635], "birefringence": 0.01, "reflectance_below_the_gap": 0.058, "electronic_polarisability_Å3_per_formula_unit": 6.59, "static_permittivity_tensor": [[10.0, 0, 0], [0, 10.0, 0], [0, 0, 7.59]], "electronic_permittivity_tensor": [[2.67, 0, 0], [0, 2.67, 0], [0, 0, 2.64]], "born_charges_e": [{"site": "Mg", "mean": 2.04, "tensor": [[2.08, 0, 0], [0, 1.98, 0.34], [0, 0.28, 2.07]]}, {"site": "Si", "mean": 2.83, "tensor": [[2.96, 0.05, 0], [-0.05, 2.96, 0], [0, 0, 2.58]]}, {"site": "O", "mean": -1.73, "tensor": [[-1.65, -0.01, 0.07], [-0.02, -1.86, 0.35], [0.08, 0.34, -1.68]]}], "infrared_active_frequencies_cm-1": [119, 189, 221, 231, 342, 349, 434, 479, 497, 546, 579, 630, 887, 921, 948], "permittivity_that_each_adds": [3.15, 0.67, 0.11, 0.2, 0.66, 0.02, 0.48, 0.06, 0.35, 0.07, 0.27, 0.02, 0.19, 0.32, 0.0], "other_optical_frequencies_cm-1": [99, 192, 194, 300, 302, 330, 408, 476, 498, 547, 604, 849, 860, 867], "highest_polar_longitudinal_frequency_cm-1": 1025}, "measured": ["Measured on Mg2SiO4 (Fd-3m): highest zone-centre phonon 834 cm⁻¹ (Raman).", "Measured on Mg2SiO4 (spinel, Fd-3m): highest zone-centre phonon 837 cm⁻¹ (powder, micro-Raman).", "Measured on Mg2SiO4 (olivine): refractive index 1.651 (at 589 nm, mean index).", "Measured on Mg2SiO4 (forsterite): refractive index 1.67 (at 589 nm, single value for birefringent crystal).", "Measured on Mg2SiO4 (forsterite, Pnma): size of the birefringence 0.035 (at 589 nm, gamma minus alpha).", "Measured on Mg2SiO4 (forsterite, Pnma): size of the birefringence 0.035 (at 589 nm).", "Measured on Mg2SiO4 (forsterite, Pnma): static permittivity 6.3 (at 1 MHz).", "Measured on Mg2SiO4 (forsterite, Pnma): static permittivity 6.2 (298 K).", "Measured on Mg2SiO4 (forsterite, Pnma): static permittivity 6.22 (298 K, at 1 MHz)."], "ground_state": {"method": "r²SCAN", "program": "dft", "energy_above_hull_meV_per_atom": 59, "magnetic_order": "none"}, "notes_on_the_results": {"notes": ["Of the 6.56 that the ions add to the mean permittivity, 3.15 comes from the vibration at 119 cm⁻¹ (kinetic energy 61% O and 30% Mg), 0.67 from that at 189 cm⁻¹ (62% Mg and 30% O) and 0.66 from that at 342 cm⁻¹ (57% O and 37% Mg). The polar vibrations' mean frequency, weighted by what each adds and taken over inverse squares, is 160 cm⁻¹.", "The lowest optical vibration's kinetic energy is 53% O and 47% Mg, and the highest one's 53% O and 46% Si.", "The remaining notes are on the crystal's structure and ground state.", "The crystal lies 59 meV per atom above another structure of this formula, a measured one (COD 9014297) in space group Pnma."]}, "run_times": {"this_property": ["r²SCAN DFPT Γ-point phonons, permittivity and Born charges with their ground state (14 atoms, 4×4×4 k-mesh, further k-points of its own for the field's response): 32 s on 16 vCPUs (Intel Xeon)."]}}